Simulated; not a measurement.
{"formula": "BaCaSnSb2", "space_group": "Cmc2_1", "property": "Pockels effect", "method": {"name": "r²SCAN perturbation theory for χ⁽²⁾, the Raman tensors and the Born charges, and r²SCAN+rVV10 finite displacements for the vibrations at Γ, in a clamped cell at 0 K and at low optical frequency", "program": "The DFT code, with our own scripts for combining those by Veithen, Gonze and Ghosez's formula", "known_error": "The error of these figures isn't known, since our tests against measurement counted no such run."}, "notes": ["If spin–orbit coupling, which this response leaves out, makes the real gap narrower than r²SCAN's is without it, the electrons' response is probably larger, and if it closes or inverts the gap these values don't hold.", "The remaining notes are on the crystal's structure and ground state.", "The ground state's two gaps alone don't show whether spin–orbit coupling has inverted the bands.", "With spin–orbit coupling a gap in r²SCAN+rVV10 is usually too narrow, unless the bands are inverted, so it needn't be nearer the real one than the gap without."], "caution": "Some of these results are doubtful; see the notes after them.", "structure": {"cell": {"a": 4.923, "b": 20.054, "c": 7.078}, "sites": [["Ba", "4a", 0, 0.2084, 0], ["Ca", "4a", 0, 0.4261, 0.107], ["Sn", "4a", 0, 0.0443, 0.2737], ["Sb", "4a", 0, 0.1671, 0.5112], ["Sb", "4a", 0, 0.4176, 0.5556]], "relaxed_in": "r²SCAN+rVV10", "starting_structure": "a calculated one from the Open Quantum Materials Database"}, "values": {"largest_r_pm_per_V": null, "largest_n3r_pm_per_V": null, "largest_n3r_over_the_permittivity_along_the_field_pm_per_V": null}, "ground_state": {"method": "r²SCAN+rVV10", "program": "dft", "energy_above_hull_meV_per_atom": 62, "magnetic_order": "none"}, "notes_on_the_results": {"notes": ["This run failed a check, so its figures are only in these notes, as calculated, and aren't given as values. In r²SCAN+rVV10 the gap is only 0.27 eV, under our limit of 0.3 eV, below which a response of third order may be far off. In r²SCAN+rVV10 the least direct gap is only 0.27 eV, under our limit of 0.7 eV, below which a response of third order depends strongly on the gap, and may not be converged. In r²SCAN+rVV10 the least direct gap is only 0.27 eV, under our limit of 0.3 eV, below which the response to a field may not be converged.", "The electrons' response keeps r²SCAN's own gap, which is about 0.4 eV on its k-mesh, though a mesh can miss the band edges. The cell is clamped, as above its acoustic resonances, so the part that a piezoelectric strain adds is left out.", "r in pm/V, with its electrons' and its ions' parts in brackets, and x, y and z along a, b and c: r₅₁ = −43.0 (−33.7, −9.24), r₁₃ = −13.3 (−17.2, +3.90), r₃₃ = −12.0 (−11.6, −0.42), r₄₂ = −7.64 (−5.46, −2.18), r₂₃ = −5.03 (−6.75, +1.71), and symmetry gives the rest.", "The largest coefficient for any polarisation of the light and direction of the field is 44.8 pm/V, for light polarised at θ = 45° from z and φ = 0° from x, and a field at θ = 74° from z and φ = 0° from x. The clamped permittivity along that field is 57.5.", "Of that coefficient, taken as positive, the electrons give +36.4 pm/V and the ions +8.36. The ions' largest parts come from the vibrations at 111 cm⁻¹ (+7.82 pm/V, with its kinetic energy 50% on Sb and 40% on Sn) and 76 cm⁻¹ (+2.04 pm/V, with 54% on Ba, 17% on Sn, 16% on Sb and 13% on Ca).", "The electrons' refractive index n at low frequency is 5.599 for light polarised along a, 3.600 along b and 4.000 along c. A field E changes the refractive index n by −n³rE/2.", "The product n³r reaches 5011 pm/V, for light polarised at θ = 60° from z and φ = 0° from x, and a field at θ = 71° from z and φ = 0° from x. There n is 5.024 and r is 39.5 pm/V, of which the electrons give +32.9 pm/V and the ions +6.66. The ions' largest parts come from the vibrations at 111 cm⁻¹ (+6.69 pm/V, with its kinetic energy 50% on Sb and 40% on Sn) and 76 cm⁻¹ (+1.74 pm/V, with 54% on Ba, 17% on Sn, 16% on Sb and 13% on Ca).", "The ratio of n³r to the clamped permittivity along the field reaches 114 pm/V, for light polarised at θ = 65° from z and φ = 0° from x, and a field at θ = 27° from z and φ = 0° from x. There n is 5.186, the clamped permittivity is 32.2, and r is 26.3 pm/V, of which the electrons give +26.0 pm/V and the ions +0.33. The ions' largest parts come from the vibrations at 111 cm⁻¹ (+2.77 pm/V, with its kinetic energy 50% on Sb and 40% on Sn) and 151 cm⁻¹ (−1.42 pm/V, with 52% on Ca and 40% on Sb).", "The remaining notes are on the crystal's structure and ground state.", "In r²SCAN+rVV10, a gap as narrow as this crystal's is often half the real one, or less."]}, "run_times": {"this_property": ["r²SCAN DFPT Raman tensors and χ⁽²⁾ with their ground state (10 atoms, 36 k-points, 288-point k-mesh for the density and further k-points of its own for the field's response): 99 min on 16 vCPUs (Intel Xeon).", "r²SCAN+rVV10 finite-difference Γ-point phonons with their ground state (10 atoms, 144 k-points): 3.5 min on 16 vCPUs (Intel Xeon).", "r²SCAN DFPT permittivity and Born charges with their ground state (10 atoms, 144 k-points, 972-point k-mesh for the density and further k-points of its own for the field's response): 7.3 min on 16 vCPUs (Intel Xeon).", "Together these used 29 vCPU-hours."]}}